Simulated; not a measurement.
{"formula": "SrCaSi", "space_group": "P-62m", "property": "electric field gradients and quadrupole couplings", "method": {"name": "r²SCAN", "program": "dft", "known_error": "In our tests on 74 crystals, 83 quadrupole couplings of various elements lay typically 10% from the measured ones, and within 25% four times in five, though small ones can be far off."}, "notes": ["The gradients are for atoms at rest. Vzz is the tensor's principal value of largest size. A coupling is the size of eQVzz/h, for the isotope's tabulated quadrupole moment Q (Stone, IAEA, INDC(NDS)-0833, 2021). A site's number counts its element's sites in the structure's order."], "caution": "Some of these results are doubtful; see the notes after them.", "values": {"sites": {"Sr": {"Vzz_1e21_V_per_m2": 7.08, "asymmetry": 0.14, "isotope": "87Sr", "quadrupole_coupling_size_MHz": 52.2, "highest_NQR_line_MHz": 8.69}, "Ca": {"Vzz_1e21_V_per_m2": 1.45, "asymmetry": 0.31, "Vzz_axis": "along c", "isotope": "43Ca", "quadrupole_coupling_size_MHz": 1.43, "highest_NQR_line_MHz": 0.304}, "Si1": {"Vzz_1e21_V_per_m2": -1.49, "asymmetry": 0.0}, "Si2": {"Vzz_1e21_V_per_m2": 0.88, "asymmetry": 0.0}}}, "structure": {"cell": {"a": 8.069, "c": 4.841}, "sites": [["Sr", "3f", 0.4188, 0, 0], ["Ca", "3g", 0.7434, 0, 0.5], ["Si", "1a", 0, 0, 0], ["Si", "2d", "1/3", "2/3", 0.5]], "relaxed_in": "r²SCAN", "starting_structure": "a calculated one from the Open Quantum Materials Database"}, "ground_state": {"method": "r²SCAN", "program": "dft", "energy_above_hull_meV_per_atom": 41, "magnetic_order": "none"}, "notes_on_the_results": {"notes": ["At Sr, Si1 and Si2, a coarser mesh of k-points may change the gradient by up to a quarter, or by 0.04 × 10²¹ V/m² where it is small.", "The remaining notes are on the crystal's structure and ground state.", "The crystal lies 41 meV per atom above another structure of this formula, a measured one (COD 1528697) in space group Pnma.", "The ground state's bands, in r²SCAN, touch or overlap only slightly, and that functional can close a real gap."]}, "run_times": {"this_property": ["r²SCAN single point with electric field gradients (9 atoms, 1,700 k-points): 7 s on 16 vCPUs (AMD EPYC).", "r²SCAN single point with electric field gradients (9 atoms, 832 k-points): 18 s on 4 vCPUs (AMD EPYC).", "Together these used 3.1 vCPU-minutes."]}}